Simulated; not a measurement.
{"material": "amorphous SiO₂/largely crystalline HfO₂ with an oxide layer of 50% Ba and 50% Tl, at 10.9×10¹⁴ cations/cm²", "family": "thinner and thicker dipole layers between amorphous silica and largely crystalline hafnia", "design": {"dopant": "Tl", "codopant": "Ba", "share": 50, "cations": 12}, "added_cations_1e14_per_cm2": {"Ba": 5.44, "Tl": 5.44}, "method": "Learned potentials made this structure. NEP89 quenched the two films, and PET-MAD relaxed them, and then, with every mass set to 25 u, melted the middle of the stack at 5000 K, held it at 3200 K for 4.5 ps, cooled it to 1400 K in 9 ps and then to 100 K, and relaxed it. r²SCAN at 500 eV (PAW, Γ point, dipole correction) then relaxed it for up to 12 steps, towards 0.12 eV/Å. Atoms tagged 0 stayed where the potentials put them, and those tagged 2 moved as one body. The undoped stacks' and crystalline oxides' values were calculated beforehand in the DFT code, with the same PAW files. A threshold shift is the vacuum step of a blank, which is the same stack with a layer of HfO₂, less this stack's. The blank's layer has as many cations as this one. What HSE06 adds to the blank is taken from a blank with eight. No cell was tested for whether bonds still join the silica to the hafnia.", "check_against_measurements": "At this dose the method failed its check. With La, Al and Y, mean shifts from the blank were 0.37 V off, where predicting no shift gives 0.29, though the three came out in the measured order. From the stack with no layer, which wasn't the check's zero, they were 0.20 V off. The measured values were interpolated or scaled from other doses, and the other elements and quantities are unchecked at this one. No measured shift was compared for Ba. No measured shift was compared for Tl.", "limits": "There is no silicon channel, gate metal or fixed charge, and the layer was put at the interface by hand. The potentials have no explicit long-range electrostatics. PET-MAD's energies favour large dipoles more than r²SCAN's do, so it probably exaggerates differences between layers. The slab's free faces can set its gap. The melt's height is fixed by an assumed volume for each oxide, which the added thickness mostly repeats.", "note": "This is one small glass. Its step scatters from glass to glass by 0.6 to 1.2 V, depending on the layer, so only the mean of many is a prediction. A state's shares are as the DFT code divides it among the atoms, and another division would give other shares.", "zero_of_the_shifts": "The blank only adds HfO₂ to HfO₂, which should shift nothing, yet its vacuum step lies 0.41 ± 0.05 V from that of the stack with no layer, for an unknown cause. So the zero of these shifts is unsure by about that much, and those from the blank were mostly more negative than the measured ones.", "threshold_shift_of_all_cells_V": {"mean": -1.543, "standard_error": 0.081, "cells": 124, "mean_from_the_stack_with_no_layer": -1.138}, "r2SCAN": {"vacuum_step_hafnia_less_silica_eV": -0.659, "slab_gap_eV": 2.898, "highest_filled_state_shares": {"O": 0.66, "Si": 0.01, "Hf": 0.03, "Tl": 0.28, "Ba": 0.02}, "lowest_empty_state_shares": {"O": 0.31, "Si": 0.0, "Hf": 0.12, "Tl": 0.46, "Ba": 0.1}, "threshold_shift_V": -0.68, "largest_force_left_eV_per_angstrom": 0.374, "dopants": {"Ba": {"effective_coordination_number": 5.51, "oxygen_bond_angstrom": 2.723, "share_of_its_oxygens_on_Si": 0.52, "share_of_its_oxygens_on_Hf": 0.52}, "Tl": {"effective_coordination_number": 3.12, "oxygen_bond_angstrom": 2.527, "share_of_its_oxygens_on_Si": 0.59, "share_of_its_oxygens_on_Hf": 0.41}}, "Si_O_Si_bridges": 42, "oxygens_on_one_Si": 12, "O_O_bonds": 0}, "structure_from_the_learned_potentials": {"cell_angstrom": [10.5, 10.5, 31.0], "elements": "O O O O O O O O O O Si O O Si O Si O Si Si Si O O Si O Si Si O O O O O O O O O Si Si Si Si O O O O Si Si Si Si O O O O O O Si O Si Si Si O Si Si O O O Si O O O O O O O Hf O O Hf O O O Hf Hf O Hf O Hf Hf Hf Hf O Hf O O Hf O O O Hf Hf Hf O O O O O O O O O O O O Hf Hf O Hf Hf O O O Hf O O Hf O O O O O Hf O O O O O O Hf O O Hf O O O O Hf O Tl O Ba Ba O O O Tl O Tl Ba Ba O Ba Ba O Tl Tl Tl O", "tags": "000000101001100110010111001110000001011111110011010100101011101010111111111211222211112211212122112222211112221211221211111121212122122122112222111111111111111111111", "positions_angstrom": [[5.554, 1.892, 6.39], [6.562, 4.452, 5.881], [10.26, 9.547, 7.827], [0.335, 1.472, 8.946], [4.855, 10.169, 7.754], [3.696, 0.195, 5.413], [5.12, 0.797, 11.815], [0.95, 10.071, 5.5], [5.549, 10.128, 17.236], [6.982, 8.707, 7.855], [5.445, 3.518, 6.684], [1.23, 5.818, 15.83], [5.085, 5.991, 12.395], [2.313, 3.588, 6.317], [0.058, 5.784, 8.092], [3.452, 7.112, 9.717], [9.421, 4.458, 15.816], [0.138, 5.9, 6.478], [1.889, 1.726, 8.549], [4.614, 7.578, 12.434], [4.656, 7.613, 8.659], [1.931, 7.232, 9.179], [10.265, 5.658, 15.155], [8.028, 4.102, 10.019], [2.177, 0.62, 5.874], [10.296, 10.442, 9.156], [4.837, 3.479, 11.379], [9.85, 8.38, 12.233], [3.006, 1.935, 12.622], [8.821, 9.131, 5.796], [3.919, 3.954, 6.226], [5.776, 3.847, 8.274], [0.394, 7.495, 6.128], [2.238, 0.575, 7.482], [6.264, 9.827, 5.614], [6.112, 10.034, 11.58], [7.304, 8.705, 6.242], [1.75, 2.061, 11.578], [0.463, 6.54, 9.456], [2.405, 5.692, 12.872], [8.971, 10.102, 10.058], [3.586, 5.54, 10.139], [4.029, 7.916, 13.871], [1.074, 5.106, 12.298], [7.601, 5.665, 6.324], [6.919, 4.729, 9.078], [7.493, 0.001, 13.982], [5.11, 2.693, 13.869], [7.612, 5.646, 7.946], [3.62, 7.93, 11.155], [9.173, 5.46, 5.877], [8.461, 9.197, 17.063], [2.057, 3.175, 7.865], [10.387, 9.056, 6.284], [0.784, 9.567, 10.189], [5.102, 0.3, 6.27], [4.837, 5.046, 11.045], [5.566, 8.991, 8.62], [0.48, 5.752, 10.886], [9.889, 8.86, 10.75], [4.6, 2.222, 12.445], [7.103, 7.134, 5.787], [7.494, 10.491, 12.309], [1.957, 2.213, 5.451], [8.234, 8.278, 15.711], [1.336, 4.87, 5.967], [5.987, 9.666, 10.018], [6.081, 5.636, 10.17], [1.117, 3.546, 11.83], [9.695, 7.545, 9.76], [2.48, 1.837, 10.079], [8.071, 1.407, 14.516], [3.251, 0.462, 21.417], [4.871, 9.673, 21.326], [6.741, 7.649, 15.777], [1.334, 7.099, 24.054], [8.233, 4.217, 21.605], [8.27, 1.626, 21.816], [8.334, 5.733, 25.53], [10.084, 4.434, 25.159], [4.836, 1.85, 24.057], [4.836, 5.73, 25.526], [9.935, 5.25, 21.305], [8.256, 9.556, 21.89], [4.852, 8.948, 15.644], [4.872, 2.899, 19.644], [6.582, 9.683, 25.156], [6.587, 4.437, 25.157], [3.037, 9.854, 15.51], [6.521, 0.222, 21.448], [6.583, 8.21, 23.764], [1.334, 4.536, 21.214], [1.333, 1.848, 24.058], [2.666, 6.508, 19.672], [1.333, 8.539, 25.579], [8.332, 0.481, 25.534], [7.287, 0.134, 17.989], [8.308, 2.757, 19.954], [10.082, 9.684, 25.157], [3.085, 2.96, 23.773], [10.084, 2.96, 23.771], [8.331, 8.54, 25.576], [4.838, 3.29, 25.584], [9.6, 4.232, 19.458], [4.844, 6.714, 21.884], [4.576, 4.341, 21.046], [6.671, 4.076, 19.615], [4.831, 0.481, 25.529], [10.084, 8.21, 23.767], [3.084, 8.211, 23.767], [9.902, 1.487, 19.831], [8.334, 7.098, 24.052], [3.063, 5.584, 21.49], [1.426, 7.108, 21.955], [4.833, 7.099, 24.052], [3.085, 4.434, 25.159], [3.239, 1.694, 19.851], [1.335, 5.729, 25.527], [5.993, 10.201, 14.474], [6.517, 5.435, 21.321], [4.04, 7.448, 16.723], [10.352, 5.393, 13.463], [1.267, 7.912, 20.203], [10.02, 6.779, 19.876], [8.335, 3.291, 25.584], [1.316, 1.129, 21.93], [10.081, 5.681, 23.572], [8.116, 1.949, 17.808], [8.334, 1.848, 24.059], [4.927, 1.66, 21.935], [1.333, 3.288, 25.587], [3.076, 0.432, 23.572], [4.103, 3.636, 18.052], [3.084, 5.683, 23.573], [10.08, 0.432, 23.574], [8.452, 8.13, 20.491], [4.834, 8.538, 25.58], [6.581, 0.432, 23.573], [9.955, 0.398, 21.474], [8.366, 6.758, 21.961], [1.331, 0.48, 25.531], [6.586, 5.682, 23.569], [6.587, 2.961, 23.77], [3.082, 9.686, 25.157], [6.451, 1.425, 19.707], [6.732, 3.082, 15.519], [2.467, 9.484, 20.161], [7.848, 5.472, 17.705], [1.657, 9.427, 13.097], [0.667, 1.01, 12.053], [8.472, 9.274, 14.444], [10.221, 9.276, 20.259], [8.867, 2.324, 11.735], [7.172, 9.493, 19.632], [1.825, 8.161, 16.934], [8.261, 6.199, 11.827], [4.801, 8.147, 19.252], [9.359, 7.054, 15.503], [1.565, 4.342, 18.394], [3.738, 5.423, 15.002], [5.922, 8.511, 12.204], [9.971, 1.993, 15.88], [1.378, 0.683, 18.502], [3.395, 1.685, 15.752], [6.963, 6.764, 19.856]]}, "structure_after_r2SCAN": {"cell_angstrom": [10.5, 10.5, 31.0], "elements": "O O O O O O O O O O Si O O Si O Si O Si Si Si O O Si O Si Si O O O O O O O O O Si Si Si Si O O O O Si Si Si Si O O O O O O Si O Si Si Si O Si Si O O O Si O O O O O O O Hf O O Hf O O O Hf Hf O Hf O Hf Hf Hf Hf O Hf O O Hf O O O Hf Hf Hf O O O O O O O O O O O O Hf Hf O Hf Hf O O O Hf O O Hf O O O O O Hf O O O O O O Hf O O Hf O O O O Hf O Tl O Ba Ba O O O Tl O Tl Ba Ba O Ba Ba O Tl Tl Tl O", "tags": "000000101001100110010111001110000001011111110011010100101011101010111111111211222211112211212122112222211112221211221211111121212122122122112222111111111111111111111", "positions_angstrom": [[5.554, 1.892, 6.39], [6.562, 4.452, 5.881], [10.26, 9.547, 7.827], [0.335, 1.472, 8.946], [4.855, 10.169, 7.754], [3.696, 0.195, 5.413], [5.208, 0.886, 11.787], [0.95, 10.071, 5.5], [5.643, 9.479, 17.262], [6.982, 8.707, 7.855], [5.445, 3.518, 6.684], [1.275, 5.744, 15.483], [5.014, 6.007, 12.283], [2.313, 3.588, 6.317], [0.058, 5.784, 8.092], [3.397, 7.128, 9.641], [9.708, 4.109, 15.809], [0.138, 5.9, 6.478], [1.889, 1.726, 8.549], [4.47, 7.564, 12.37], [4.656, 7.613, 8.659], [1.88, 7.273, 9.111], [10.295, 5.353, 14.948], [7.991, 4.083, 10.05], [2.177, 0.62, 5.874], [10.296, 10.442, 9.156], [4.892, 3.51, 11.164], [9.71, 8.34, 12.193], [3.112, 2.147, 12.566], [8.821, 9.131, 5.796], [3.919, 3.954, 6.226], [5.776, 3.847, 8.274], [0.394, 7.495, 6.128], [2.238, 0.575, 7.482], [6.264, 9.827, 5.614], [6.066, 10.029, 11.584], [7.304, 8.705, 6.242], [1.849, 1.931, 11.55], [0.433, 6.56, 9.436], [2.418, 5.356, 12.665], [8.938, 10.124, 10.024], [3.572, 5.548, 9.988], [3.822, 7.796, 13.795], [1.047, 4.862, 12.11], [7.601, 5.665, 6.324], [6.919, 4.729, 9.078], [7.519, -0.157, 13.989], [5.299, 2.938, 13.672], [7.612, 5.646, 7.946], [3.494, 7.907, 11.094], [9.173, 5.46, 5.877], [8.405, 8.403, 17.006], [2.057, 3.175, 7.865], [10.387, 9.056, 6.284], [0.727, 9.546, 10.206], [5.102, 0.3, 6.27], [4.813, 5.084, 10.916], [5.566, 8.991, 8.62], [0.464, 5.726, 10.823], [9.809, 8.85, 10.721], [4.704, 2.351, 12.329], [7.103, 7.134, 5.787], [7.484, 10.305, 12.327], [1.957, 2.213, 5.451], [8.146, 7.856, 15.499], [1.336, 4.87, 5.967], [5.975, 9.642, 10.027], [6.09, 5.699, 10.111], [1.011, 3.35, 11.501], [9.648, 7.536, 9.732], [2.544, 1.676, 10.043], [8.165, 1.269, 14.39], [3.191, -0.486, 21.278], [4.821, 8.754, 21.207], [6.621, 7.382, 15.268], [1.269, 6.157, 23.905], [8.199, 3.346, 21.47], [8.239, 0.747, 21.731], [8.269, 4.792, 25.38], [10.019, 3.492, 25.009], [4.772, 0.908, 23.908], [4.772, 4.789, 25.377], [9.93, 4.341, 21.188], [8.204, 8.633, 21.802], [4.847, 8.7, 15.57], [4.806, 1.984, 19.54], [6.517, 8.741, 25.007], [6.522, 3.496, 25.008], [3.061, 9.689, 15.556], [6.463, -0.695, 21.32], [6.518, 7.268, 23.615], [1.327, 3.608, 21.05], [1.268, 0.906, 23.909], [2.647, 5.622, 19.506], [1.268, 7.597, 25.43], [8.267, -0.461, 25.384], [7.401, -0.575, 18.008], [8.202, 1.905, 19.888], [10.017, 8.743, 25.008], [3.02, 2.018, 23.623], [10.019, 2.018, 23.621], [8.266, 7.598, 25.427], [4.773, 2.348, 25.434], [9.667, 3.186, 19.381], [4.792, 5.801, 21.734], [4.512, 3.42, 20.93], [6.608, 3.2, 19.497], [4.766, -0.461, 25.379], [10.019, 7.268, 23.618], [3.019, 7.27, 23.617], [9.334, 0.185, 19.512], [8.269, 6.156, 23.902], [3.024, 4.686, 21.338], [1.336, 6.153, 21.792], [4.768, 6.157, 23.903], [3.02, 3.492, 25.01], [3.253, 0.71, 19.707], [1.27, 4.788, 25.378], [6.017, 10.198, 14.578], [6.455, 4.549, 21.178], [4.031, 7.105, 16.525], [10.334, 5.024, 13.287], [1.221, 6.993, 20.049], [9.964, 5.81, 19.678], [8.27, 2.349, 25.434], [1.208, 0.216, 21.689], [10.016, 4.74, 23.422], [7.973, 1.326, 17.601], [8.269, 0.906, 23.909], [4.863, 0.739, 21.788], [1.268, 2.346, 25.437], [3.012, -0.509, 23.423], [3.944, 2.743, 17.997], [3.019, 4.741, 23.423], [10.015, -0.51, 23.424], [8.394, 7.235, 20.374], [4.769, 7.597, 25.431], [6.516, -0.509, 23.423], [9.844, -0.555, 21.326], [8.326, 5.849, 21.814], [1.266, -0.462, 25.382], [6.521, 4.741, 23.42], [6.522, 2.019, 23.62], [3.018, 8.744, 25.008], [6.428, 0.574, 19.627], [6.502, 2.451, 15.632], [2.413, 8.548, 20.04], [8.084, 4.659, 17.722], [1.444, 9.183, 13.282], [0.907, 0.835, 12.19], [8.482, 9.127, 14.525], [10.184, 8.296, 20.196], [8.867, 2.177, 11.596], [7.118, 8.615, 19.555], [1.828, 7.681, 16.833], [8.215, 6.138, 11.898], [4.793, 7.325, 19.064], [9.199, 6.63, 15.086], [1.523, 3.669, 18.17], [3.81, 5.153, 14.708], [5.719, 8.571, 12.245], [9.905, 1.525, 15.904], [1.318, -0.027, 18.408], [3.142, 1.484, 15.602], [6.912, 5.874, 19.718]]}, "run_times": ["melt and quench of 2 cells with the learned potential PET-MAD, 64 runs (165 atoms): 3,746 to 5,618 s each on 4 vCPUs (AMD EPYC).", "r²SCAN relaxation, 124 runs (165 atoms): 135 to 843 s each on 16 vCPUs (AMD EPYC, Intel Xeon).", "HSE06 single point, 4 runs (165 atoms): 507 to 550 s each on 16 vCPUs (AMD EPYC)."]}